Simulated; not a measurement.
{"formula": "Nb10Ge6B", "space_group": "P-31m", "property": "electric field gradients and quadrupole couplings", "method": {"name": "r²SCAN", "program": "dft", "known_error": "In our tests on 74 crystals, 83 quadrupole couplings of various elements lay typically 10% from the measured ones, and within 25% four times in five, though small ones can be far off."}, "notes": ["The gradients are for atoms at rest. Vzz is the tensor's principal value of largest size. A coupling is the size of eQVzz/h, for the isotope's tabulated quadrupole moment Q (Stone, IAEA, INDC(NDS)-0833, 2021). A site's number counts its element's sites in the structure's order."], "caution": "Some of these results are doubtful; see the notes after them.", "values": {"sites": {"Nb1": {"Vzz_1e21_V_per_m2": -5.88, "asymmetry": 0.0, "isotope": "93Nb", "quadrupole_coupling_size_MHz": 45.5, "highest_NQR_line_MHz": 7.58}, "Nb2": {"Vzz_1e21_V_per_m2": -4.92, "asymmetry": 0.0, "isotope": "93Nb", "quadrupole_coupling_size_MHz": 38.0, "highest_NQR_line_MHz": 6.34}, "Nb3": {"Vzz_1e21_V_per_m2": -5.04, "asymmetry": 0.8, "isotope": "93Nb", "quadrupole_coupling_size_MHz": 39.0, "highest_NQR_line_MHz": 6.15}, "Ge": {"Vzz_1e21_V_per_m2": 9.01, "asymmetry": 0.87, "isotope": "73Ge", "quadrupole_coupling_size_MHz": 42.7, "highest_NQR_line_MHz": 6.66}, "B": {"Vzz_1e21_V_per_m2": -0.32, "asymmetry": 0.0, "Vzz_axis": "along c", "isotope": "11B", "quadrupole_coupling_size_MHz": 0.31, "highest_NQR_line_MHz": 0.155}}}, "structure": {"cell": {"a": 7.696, "c": 5.324}, "sites": [["Nb", "2c", "1/3", "2/3", 0], ["Nb", "2d", "1/3", "2/3", 0.5], ["Nb", "6k", 0.2429, 0, 0.2488], ["Ge", "6k", 0.3959, 0, 0.7461], ["B", "1a", 0, 0, 0]], "relaxed_in": "r²SCAN", "starting_structure": "a guess, made by putting other elements into another crystal's structure, and relaxing or resizing it with learned potentials"}, "ground_state": {"method": "r²SCAN", "program": "dft", "energy_above_hull_meV_per_atom": 0, "magnetic_order": "none"}, "notes_on_the_results": {"notes": ["By Löwdin's projections, B's p orbital along the axis of Vzz holds 0.93 electrons, and the two across it 0.85 each on average. These counts move charge from anions to cations, so they compare only between sites with like neighbours, and to about 0.03 electron. In our tests an imbalance of under 0.2 electron followed the gradient poorly.", "At Nb1, Nb2, Nb3 and Ge, a coarser mesh of k-points may change the gradient by up to a quarter, or by 0.04 × 10²¹ V/m² where it is small.", "Where the asymmetry is near 1, Vzz's sign and axis say little."]}, "run_times": {"this_property": ["r²SCAN single point with electric field gradients, 2 runs (17 atoms): 17 s (768 k-points) and 20 s (490 k-points) on 16 vCPUs (AMD EPYC).", "r²SCAN single point (17 atoms, 490 k-points): 16 s on 16 vCPUs (AMD EPYC).", "Together these used 14 vCPU-minutes."]}}